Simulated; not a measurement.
{"formula": "Au3Sn2Ge", "space_group": "Cmc2_1", "property": "electric field gradients and quadrupole couplings", "method": {"name": "r²SCAN", "program": "dft", "known_error": "These runs use's own PAW data, which differ from the ground state's."}, "notes": ["The gradients are for atoms at rest. Vzz is the tensor's principal value of largest size. A coupling is the size of eQVzz/h, for the isotope's tabulated quadrupole moment Q (Stone, IAEA, INDC(NDS)-0833, 2021). A site's number counts its element's sites in the structure's order.", "Spin–orbit coupling is left out, which can move the gradients at and beside Au and Sn. In our tests it moved some heavy elements' by next to nothing, and Bi's in Bi₂Se₃ by over half."], "caution": "Some of these results are doubtful; see the notes after them.", "structure": {"cell": {"a": 11.293, "b": 8.631, "c": 5.506}, "sites": [["Au", "4a", 0, 0.0697, 0], ["Au", "8b", 0.1422, 0.4335, 0.4887], ["Sn", "8b", 0.1764, 0.1381, 0.659], ["Ge", "4a", 0, 0.347, 0.1443]], "relaxed_in": "r²SCAN", "starting_structure": "a calculated one from the Alexandria database"}, "values": {"sites": {"Au1": {"Vzz_1e21_V_per_m2": -9.98, "asymmetry": 0.74, "Vzz_axis": "towards a neighbouring Ge", "isotope": "197Au", "quadrupole_coupling_size_MHz": 132, "highest_NQR_line_MHz": 71.8}, "Au2": {"Vzz_1e21_V_per_m2": 8.46, "asymmetry": 0.72, "Vzz_axis": "at 63° to its shortest bond (to Ge)", "isotope": "197Au", "quadrupole_coupling_size_MHz": 112, "highest_NQR_line_MHz": 60.6}, "Sn": {"Vzz_1e21_V_per_m2": 7.27, "asymmetry": 0.96}, "Ge": {"Vzz_1e21_V_per_m2": -6.84, "asymmetry": 0.37, "isotope": "73Ge", "quadrupole_coupling_size_MHz": 32.4, "highest_NQR_line_MHz": 5.34}}}, "ground_state": {"method": "r²SCAN", "program": "dft", "energy_above_hull_meV_per_atom": 76, "magnetic_order": "none"}, "notes_on_the_results": {"notes": ["By Löwdin's projections in the DFT code, Au1's d orbitals hold 9.61 electrons, and dxy + dx²−y² − (dxz + dyz)/2 − dz² is 0.00, with z along the axis of Vzz; Au2's d orbitals hold 9.59 electrons, and dxy + dx²−y² − (dxz + dyz)/2 − dz² is −0.01, with z along the axis of Vzz. These counts move charge from anions to cations, so they compare only between sites with like neighbours, and to about 0.03 electron. A positive imbalance makes Vzz more positive, but uneven p orbitals, which aren't counted, often outweigh it.", "The gradient at Au1 and Au2 is less sure than the known error says. Those of linear gold(I) were 11 to 38% too small, and those of square-planar gold(III) up to 1.9 mm/s off, most of all where the measured one is near zero.", "At Sn and Ge, a coarser mesh of k-points may change the gradient by up to a quarter, or by 0.04 × 10²¹ V/m² where it is small.", "Where the asymmetry is near 1, Vzz's sign and axis say little.", "The remaining notes are on the crystal's structure and ground state.", "Started from a learned potential's guess instead, DFT relaxes the crystal into another form, with space group Cmcm and 21.88 Å³ per atom, which is 28 meV per atom lower, and which the energy above the hull doesn't count."]}, "run_times": {"this_property": ["r²SCAN single point with electric field gradients (12 atoms, 720 k-points): 3.4 min on 4 vCPUs (Intel Xeon).", "r²SCAN single point with electric field gradients on a coarser k-mesh as a check (12 atoms, 336 k-points): 31 s on 4 vCPUs (Intel Xeon).", "r²SCAN single point (12 atoms, 336 k-points): 18 s on 16 vCPUs (AMD EPYC).", "Together these used 20 vCPU-minutes."]}}